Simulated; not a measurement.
{"formula": "ZrTa5Ru6", "space_group": "P2/m", "property": "Bader charges", "method": {"name": "r²SCAN, with Bader's analysis of the density", "program": "our DFT code", "known_error": "In our tests on over 100 crystals, our DFT code's and VASP's mean charges of an element differed by 0.01 e in the median, and by about 0.3 e at most, in perchlorates, where our DFT code's match a calculation with all the electrons."}, "notes": ["Sites are numbered by element in the order of the structure's list, and are given only where an element's atoms differ by 0.05 e or more.", "A Bader charge is not an oxidation state: in a salt it's usually smaller, and in an alloy it also counts how the atoms share the space.", "Our own script averages the atoms' charges, and gives any maximum of the density on a bond between two like atoms of a non-metal or metalloid to those atoms.", "Electrons between the atoms, as in an electride, count as an atom's unless the density has a maximum there.", "The values leave out spin–orbit coupling."], "structure": {"cell": {"a": 4.525, "b": 6.17, "c": 7.071, "beta": 104.13}, "sites": [["Zr", "1a", 0, 0, 0], ["Ta", "1b", 0, 0.5, 0], ["Ta", "2m", 0.3549, 0, 0.6542], ["Ta", "2n", 0.3551, 0.5, 0.6574], ["Ru", "2j", 0.5, 0.2555, 0], ["Ru", "4o", 0.1276, 0.2533, 0.3189]], "relaxed_in": "r²SCAN", "starting_structure": "a calculated one from the Alexandria database"}, "values": {"mean_charges_e": {"Zr": 1.59, "Ta": 1.16, "Ru": -1.23}, "charges_of_unlike_sites_e": {"Ta1": 1.26, "Ta2": 1.09, "Ta3": 1.18, "Ru1": -1.2, "Ru2": -1.25}, "mean_basin_volumes_Å3": {"Zr": 11.8, "Ta": 13.8, "Ru": 18.5}}, "ground_state": {"method": "r²SCAN", "program": "our DFT code", "energy_above_hull_meV_per_atom": 58, "magnetic_order": "none"}, "run_times": {"this_property": ["Our DFT code, r²SCAN single point with Bader charges (12 atoms, 440 k-points): 25 s on 16 vCPUs (AMD EPYC)."]}}